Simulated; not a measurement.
{"series": "Ru(CH3)Cl3*, on the clean faces of conductors", "what_changes": "the face", "about": "These values are gathered from the members' own records, and the series may have further members that aren't given here. A pair of members is compared in the methods that have both. The methods disagree on it if two put it in opposite orders, each by more than any stated margin, and it's otherwise too close to tell if one is within that margin. Signs are counted likewise. A percentage is null where the mean size is within the margin. Agreement between methods doesn't show that they're right.", "quantities": [{"quantity": "the energy of Ru(solid) + CH4(g) + 3 HCl(g) → Ru(CH3)Cl3* + 2 H2(g), in eV", "methods_and_checks": ["Plane-wave PAW DFT. rev-vdW-DF2 made the structures and vibrations, from starts that learned potentials proposed, and r²SCAN+rVV10, optB88-vdW and RPBE are single points on those structures. optB88-vdW is close kin to rev-vdW-DF2, so their agreement shows little, and RPBE has no dispersion, so it binds large fragments too weakly. A star marks what is adsorbed. Each fragment is alone in its cell on a clean face, where a film that grows is crowded and rough. Energies are electronic, with no zero-point energy unless they say so. Against 9 binding energies of H, O and small molecules on Ru, Rh and Ir, derived from measurements, the mean absolute error was 0.33 eV (29% of the mean size) in rev-vdW-DF2, 0.49 (43%) in r²SCAN+rVV10, 0.33 (29%) in optB88-vdW and 0.29 (25%) in RPBE. In rev-vdW-DF2, all of them were too strong. RPBE's error is mostly that of NH₃ and two alkanes, which it binds too weakly or not at all. In rev-vdW-DF2, 7 differences between them of over 0.2 eV (0.61 on average) were 25% off, and 100% had the right sign. So rev-vdW-DF2 missed our pass mark (0.2 eV and 25%, with differences under 50% off and 85% right in sign). Trends between faces are barely tested. No measured case had a halogen, a precursor or a large ligand, or was on Mo or a compound. In all 26 whole reactions that were checked against tabulated enthalpies (of metal halides, carbonyls and RuO₄), all four methods put the way from the gaseous precursor to the film too far uphill, by a mean 1.6 to 1.9 eV a molecule (47% to 57% of the mean size). Their spread doesn't show this error, and how it's shared among the steps is unknown."], "members": [{"member": "Ru(0001)", "rev-vdW-DF2": -2.64, "r²SCAN+rVV10": -3.2, "optB88-vdW": -2.74, "RPBE": -0.57}, {"member": "RuAl(100)", "rev-vdW-DF2": -3.34, "r²SCAN+rVV10": -3.52, "optB88-vdW": -3.68, "RPBE": -2.17}, {"member": "RuAl(110)", "rev-vdW-DF2": -2.44, "r²SCAN+rVV10": -2.85, "optB88-vdW": -2.59, "RPBE": -0.74}], "agreement": {"margin": 0.05, "all methods but RPBE": {"on_each_member's_sign": {"agree": 3, "disagree": 0}, "on_each_pair's_order": {"agree": 3, "disagree": 0}}, "all methods": {"on_each_member's_sign": {"agree": 3, "disagree": 0}, "on_each_pair's_order": {"agree": 2, "disagree": 1}}, "r²SCAN+rVV10 against rev-vdW-DF2": {"on_each_member's_sign": {"agree": 3, "disagree": 0}, "on_each_pair's_order": {"agree": 3, "disagree": 0}, "mean_difference": -0.383, "mean_absolute_difference_as_percent_of_the_mean_size": 13.7, "mean_absolute_difference_in_changes_between_members_as_percent_of_their_mean_size": 42.2}, "optB88-vdW against rev-vdW-DF2": {"on_each_member's_sign": {"agree": 3, "disagree": 0}, "on_each_pair's_order": {"agree": 3, "disagree": 0}, "mean_difference": -0.197, "mean_absolute_difference_as_percent_of_the_mean_size": 7.0, "mean_absolute_difference_in_changes_between_members_as_percent_of_their_mean_size": 26.7}, "RPBE against rev-vdW-DF2": {"on_each_member's_sign": {"agree": 3, "disagree": 0}, "on_each_pair's_order": {"agree": 2, "disagree": 1}, "mean_difference": 1.65, "mean_absolute_difference_as_percent_of_the_mean_size": 58.7, "mean_absolute_difference_in_changes_between_members_as_percent_of_their_mean_size": 100.0}}}]}